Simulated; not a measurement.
{"formula": "La4SnAsTe2", "space_group": "P2/m", "property": "Bader charges", "method": {"name": "r²SCAN+rVV10, with Bader's analysis of the density", "program": "our DFT code", "known_error": "In our tests on over 100 crystals, our DFT code's and VASP's mean charges of an element differed by 0.01 e in the median, and by about 0.3 e at most, in perchlorates, where our DFT code's match a calculation with all the electrons."}, "notes": ["Sites are numbered by element in the order of the structure's list, and are given only where an element's atoms differ by 0.05 e or more.", "A Bader charge is not an oxidation state: in a salt it's usually smaller, and in an alloy it also counts how the atoms share the space.", "Our own script averages the atoms' charges, and gives any maximum of the density on a bond between two like atoms of a non-metal or metalloid to those atoms.", "Electrons between the atoms, as in an electride, count as an atom's unless the density has a maximum there.", "The values leave out spin–orbit coupling."], "structure": {"cell": {"a": 7.849, "b": 4.535, "c": 7.916, "beta": 109.33}, "sites": [["La", "2m", 0.2626, 0, 0.7709], ["La", "2n", 0.2512, 0.5, 0.2351], ["Sn", "1a", 0, 0, 0], ["As", "1e", 0.5, 0.5, 0], ["Te", "1f", 0, 0.5, 0.5], ["Te", "1g", 0.5, 0, 0.5]], "relaxed_in": "r²SCAN+rVV10", "starting_structure": "a calculated one from the Alexandria database"}, "values": {"mean_charges_e": {"La": 1.57, "Sn": -1.78, "As": -1.78, "Te": -1.35}, "charges_of_unlike_sites_e": {"La1": 1.59, "La2": 1.54}, "mean_basin_volumes_Å3": {"La": 24.5, "Sn": 43.2, "As": 37.6, "Te": 43.6}}, "ground_state": {"method": "r²SCAN+rVV10", "program": "our DFT code", "energy_above_hull_meV_per_atom": 12, "magnetic_order": "none"}, "run_times": {"this_property": ["Our DFT code, r²SCAN+rVV10 single point with Bader charges (8 atoms, 336 k-points): 21 s on 16 vCPUs (AMD EPYC)."]}}